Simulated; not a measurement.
{"film": "amorphous In–Ga–Zn oxide (In:Ga:Zn = 3:2:1)", "defect": "an oxygen vacancy", "method": "Plane-wave PAW DFT in VASP 6.6.1, with the potentials In_d, Ga_d_GW, Zn, O and H, at 450 eV, in a periodic amorphous cell of about 72 metal atoms, made self-consistent at the one k-point (¼, ¼, ¼). Each run begins with a rough one in PBEsol, which in a charged cell gives a BRMIX warning, as it starts from neutral atoms. Every run is a single point at a structure that r²SCAN relaxed in our DFT code, in a cell that a learned potential had quenched. A defect's structure is a minimum from a search about one site. It needn't be the lowest there, nor its charge the stable one. The cell has one defect for about 100 O, and a uniform background cancels any charge. Its O are matched to the perfect film's by the least movement, which also names any vacant site, and a distance from the defect is from the nearest of that site and its H. r²SCAN and LAK are meta-GGAs, and HSE06 is a screened hybrid. A shift is a core electron's binding energy, as XPS sees it, less its element's mean in the perfect cell. An initial-state shift has no hole, and is that of the depth of r²SCAN's 1s level, for the metals too. A shift with the hole comes from the cost in total energy of taking an electron from one atom's O 1s, In 3d, Ga 2p or Zn 2p shell and out of the cell, while the valence electrons relax, without spin, and the atoms and the other core electrons are held. That cost less the 1s level's depth is set against its mean over eight O, or two atoms of that metal, drawn at random from the perfect cell, and the difference is added to the initial-state shift. A defect's cell is aligned with the perfect one on the levels of the half of the atoms that lie furthest from the defect. The atoms described are any hydroxyl's O, the nearest metal to any H on metal and, where electrons are trapped, the nearby metal or pair of metals whose spheres gain most s electrons in r²SCAN. Beside an H, those must also match the metals that hold the electrons in our DFT code. If that leaves no O or no metal, the most changed one is added, which is that within 4 Å whose 1s level the defect moves most, up or down. In, Ga and Zn count as bonded to O within 2.65, 2.35 and 2.5 Å, and to H within 2.45, 2.2 and 2.25, and H to O within 1.3.", "film's_making": "The film is modelled by 8 cubic, periodic and stoichiometric cells of 174 atoms, with no surface and no hydrogen of their own. A learned potential cooled each from a melt, at 10 K/ps from 1,900 to 700 K, at no pressure. r²SCAN relaxed the cells to zero pressure, though a cube keeps a shear stress of about 1 GPa, and aged them: it put a vacancy (neutral, and +2) or a proton at each O, or a hydride beside each metal atom, relaxed, undid that and relaxed again, and kept any form that was over 0.04 eV lower with no O–O or metal–metal bond. A wider search can still find lower ones. A sputtered or ALD film isn't made so, and its structure may differ.", "known_errors": "An initial-state shift can have the wrong sign beside a defect: in our first 450 or so defects, r²SCAN's hole added 0.4 to 1.0 eV at a hydroxyl, and took 0.3 to 1.0 eV from a metal with trapped electrons, 0.2 ± 0.1 from a hydride's metal and 0.1 ± 0.2 from an O beside a vacancy. Beside a charged defect that was alone, with no free carriers, the shifts would be roughly 0.2 eV higher for each positive charge and lower for each negative one, which can be 100% of them, and that isn't added. The few drawn atoms leave the zero of the shifts with a hole unsure by about 0.04 eV, or 8% of a shift of 0.5 eV. In five defects' cells, a cutoff of 600 eV or four k-points moved r²SCAN's shifts by at most 0.01 eV, or 2% of their mean size. Between gases, such shifts were within about 5% of those of PySCF with all electrons, though each metal had only two or three gases. No larger cell was tried, and no second code has repeated a film.", "lab_check": "Against hydroxyls' measured O 1s shifts in eight crystalline hydroxides and oxyhydroxides, r²SCAN's were 14% (0.16 eV) off on average, mostly too small, which passes our bar of 25%. LAK's and HSE06's were 12% off. In amorphous InGaZnO₄, ZnGa₂O₄ and ZnAl₂O₄, seven separations of O 1s from a metal's line, less the same in that metal's own oxide, were 92% (0.23 eV) off in r²SCAN, which misses that bar, though the sources themselves scatter by 0.1 to 0.3 eV. The shifts of metal–metal bonds in GaSe and InSe had the right sign and were 33% too small, but are too few for a test. No shift at a vacancy or a hydride was checked.", "series": "XPS shifts: oxygen vacancies in amorphous In–Ga–Zn oxide (In:Ga:Zn = 3:2:1)", "cell": {"name": "cell 6, site 108, from a later search", "atoms_with_no_defect": "In36 Ga24 Zn12 O102", "side_Å": 13.09, "film's_density_g/cm³": 6.15}, "charge": "+2", "metals_about_the_vacant_site_in_the_perfect_film": "InGa2", "atoms_within_4_Å_of_the_defect_or_described_below,_by_their_numbers_in_this_cell,_xyz_in_Å": "the vacant site: 0.00 0.00 0.00; O 122: 0.85 -0.26 1.16; Ga 49: -0.95 -0.72 1.23; O 136: -2.31 -0.44 -0.03; In 17: 2.00 -1.32 -0.29; O 115: 1.41 0.13 -2.33; O 88: -1.43 2.13 0.99; O 128: 1.60 2.34 0.57; Ga 55: -0.06 2.94 0.10; O 137: 0.58 -2.59 -1.28; Ga 41: 1.84 1.18 1.99; O 168: -1.08 -2.59 1.45; O 93: -1.55 -0.38 2.93; O 143: 0.01 2.85 -1.76; In 3: 0.15 -1.47 -3.09; In 29: -3.07 1.72 -0.36; O 109: 3.51 0.04 -0.72; Zn 65: 0.62 1.58 -3.47; In 0: -0.97 -3.82 -0.30", "about_this_form": ["A wider search in r²SCAN has since found a lower form at this site and charge.", "The film doesn't go back once this defect is undone, so its changes include a lasting rearrangement."], "atoms": [{"line": "O 1s of atom 122", "is": "the most changed O within 4 Å", "neighbours_(and_how_many_O_each_metal_has)": "Ga at 1.87 Å (4 O), Ga at 1.93 Å (4 O), In at 2.13 Å (6 O)", "from_the_defect_Å": 1.46, "in_the_perfect_film": "Ga at 1.85 Å (4 O), Ga at 1.88 Å (4 O), In at 2.20 Å (5 O)", "moved_from_there_Å": 1.41, "initial-state_shift_in_r²SCAN_eV": 0.61, "of_which_the_change_from_the_perfect_film_eV": 0.52, "shift_with_the_hole_eV": {"r²SCAN": 0.76, "LAK": 0.79, "HSE06": 0.8}}, {"line": "Ga 2p of atom 49", "is": "the most changed metal within 4 Å", "neighbours": "O at 1.84, 1.87, 1.87 and 1.89 Å; nearest metal Ga at 3.15 Å", "from_the_defect_Å": 1.72, "in_the_perfect_film": "O at 1.83, 1.84, 1.87 and 1.87 Å; nearest metal Ga at 3.08 Å", "moved_from_there_Å": 0.45, "initial-state_shift_in_r²SCAN_eV": 0.26, "of_which_the_change_from_the_perfect_film_eV": 0.31, "shift_with_the_hole_eV": {"r²SCAN": 0.24, "LAK": 0.24, "HSE06": 0.27}}], "other_atoms_within_4_Å": {"columns": "the atom (and its neighbours), its distance from the defect in Å, its initial-state shift in r²SCAN, and the change in that from the perfect film, in eV", "rows": ["O 136 (InGa2) 2.36 0.62 0.21", "In 17 (6 O, was 5 O) 2.41 0.35 0.17", "O 115 (In2GaZn, was InGaZn) 2.73 0.13 0.34", "O 88 (In2Ga) 2.75 0.10 0.23", "O 128 (InGa2) 2.89 0.02 -0.24", "Ga 55 (4 O) 2.94 -0.11 -0.03", "O 137 (In3Zn) 2.95 0.81 0.23", "Ga 41 (4 O) 2.95 0.03 0.27", "O 168 (In2Ga) 3.16 0.13 0.07", "O 93 (In2GaZn, was InGaZn) 3.34 0.45 0.06", "O 143 (GaZn3) 3.35 0.16 -0.15", "In 3 (5 O) 3.42 0.02 0.05", "In 29 (5 O) 3.53 0.24 0.01", "O 109 (In2Ga) 3.58 0.07 -0.11", "Zn 65 (5 O) 3.86 0.21 0.30", "In 0 (5 O) 3.96 0.47 0.14"]}, "initial-state_shifts_in_r²SCAN_of_the_cell's_101_O": {"mean_change_from_the_perfect_film_of_the_10_within_4_Å_eV": 0.12, "greatest_eV": {"here": 0.86, "at_the_same_sites_in_the_perfect_film": 0.76}, "number_over_+0.8_eV": {"here": 3, "at_the_same_sites_in_the_perfect_film": 0}}, "rough_addition_to_the_shifts_beside_the_defect_if_it_were_alone,_with_no_background_or_free_carriers,_as_a_point_charge_in_the_film's_calculated_static_permittivity_eV": 0.36, "mean_seconds_for_one_hole_on_16_vCPUs,_with_the_last_two_starting_from_r²SCAN's_orbitals": {"the start in PBEsol": 277, "r²SCAN": 436, "LAK": 554, "HSE06": 2620}, "run_times": ["r²SCAN ground state, with core levels and field gradients, in VASP, 2 runs (173 to 174 atoms): 574 to 644 s each on 16 vCPUs (AMD EPYC, Intel Xeon).", "single points with a core hole in r²SCAN, then LAK, then HSE06, in VASP, 2 runs (173 atoms): 3,587 to 4,190 s each on 16 vCPUs (AMD EPYC, Intel Xeon).", "LAK ground state, with core levels and field gradients, in VASP (173 atoms): 751 s on 16 vCPUs (AMD EPYC).", "HSE06 ground state, with core levels and field gradients, in VASP (173 atoms): 3,110 s on 16 vCPUs (AMD EPYC)."]}